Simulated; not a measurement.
{"formula": "CdS", "space_group": "P6_3mc", "property": "the optical frequencies, with the atoms that move in each", "method": {"name": "lattice dynamics at Γ, starting from the crystal as relaxed in r²SCAN-L", "program": "VASP 6.6.1", "run_in": "r²SCAN-L", "as_run": ["VASP calculated the vibrations at Γ from displacements in r²SCAN-L, for the relaxed crystal."], "in_general": "The harmonic frequencies at the zone centre of the primitive cell are calculated in the ground state's own method and magnetic order, for a metal or an insulator. They leave out the longitudinal shift, anharmonicity and the rest of the zone, so they can't show that a crystal is stable. Against 15 or more crystals' measurements, r²SCAN's and HSE06's highest frequency was typically 2 or 3% off, more if soft. Our DFT code gives the force constants, or VASP the forces on displaced atoms, from which our own scripts take them. The scripts impose the crystal's symmetry and the acoustic sum rule, and find the modes."}, "notes": ["VASP calculated the vibrations at Γ from displacements in r²SCAN-L, for the relaxed crystal."], "values": {"lowest_optical_vibration_at_Γ_in_cm⁻¹": 40, "highest_vibration_at_Γ_without_the_longitudinal_shift_in_cm⁻¹": 288}, "structure": {"cell": {"a": 4.175, "c": 6.774}, "sites": [["Cd", "2b", "1/3", "2/3", 0], ["S", "2b", "1/3", "2/3", 0.3772]], "relaxed_in": "r²SCAN-L", "starting_structure": "a measured one from the Crystallography Open Database"}, "notes_on_the_results": {"notes": ["Optical vibrations at Γ in cm⁻¹, each with the element that has the largest share of its kinetic energy: 40 (×2, 83% Cd), 131 (97% Cd), 219 (78% S), 227 (×2, 78% S), 240 (×2, 83% S), 288 (97% S). In a polar crystal these are the transverse frequencies.", "Each element's frequency in cm⁻¹, if one of its atoms moved in every primitive cell, all in step, with the other atoms held, as a root mean square over sites and directions: Cd 112 and S 222. The root mean square of all the frequencies at Γ, with the three acoustic ones as zero, is 176 cm⁻¹."]}, "run_times": {"this_calculation": ["VASP, r²SCAN-L forces in one displaced cell for Γ phonons, 8 runs (4 atoms): from 1.8 min (320 k-points) to 17 min (1,152 k-points) on 16 vCPUs (AMD EPYC), summing to 42 min."]}}